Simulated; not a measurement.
{"material": "amorphous Al₀.₈Hf₀.₂O₀.₉₇N₀.₄₂ on GaN", "family": "amorphous insulators on GaN and silicon carbide", "design": {"channel": "GaN", "host": "Al", "guest": "Hf", "share": 0.2, "nitrogen": 0.3}, "what": "one periodic stack of amorphous Al₀.₈Hf₀.₂O₀.₉₇N₀.₄₂ and GaN(0001), with two interfaces", "formula": "Al43Ga120Hf11H18N145O58", "method": "Quenched from the melt with the learned potential PET-MAD, and partly relaxed in r²SCAN with the channel's inner planes held. The barriers use this stack's line-up, HSE06 edges for the channel, and dielectric-dependent PBE0 edges for the vibrating glass. The channel is two mirrored halves, whose backs are capped with hydrogen and face each other across a gap.", "check_against_measurements": {"summary": "Barriers for holes were compared with 18 photoemission values from three groups, mostly of simple oxides on GaN. A change of insulator within one group's values was 0.63 eV off, against 1.03 eV for predicting no change, but among the metal oxides alone it was hardly better than predicting no change. Barriers for electrons failed the same check (1.6 eV off, no better than no change), and oxynitrides, the interface's own dipole and the other properties are unchecked.", "properties": {"barrier for holes": {"bar": "missed, with an error in a change of 0.63 eV, where 0.5 was allowed and predicting no change gives 1.03", "least_change_taken_as_resolved": "0.65 eV"}}, "failed": {"barrier for electrons": "an error in a change of 1.63 eV, against a bar of 0.50 and 1.60 for predicting no change"}}, "known_limit": "Against 12 measured cases on GaN and SiC, ten of this method's conduction edges were within about 0.8 eV, as often high as low. MgO's was about 3 eV too low, and that of an oxide of Al and Ti 1.5 eV too high. So a change in the barrier for electrons between insulators was no better than predicting none.", "caveats": ["By our own rule, a cell is partly crystallised if its cations' strongest Bragg peak is over half a perfect crystal's. Glassy ones have 0.15 to 0.4 of it, and some lie between.", "The hybrid's gaps of these glasses can miss those of real films by about 2 eV either way. Silica's is 9.9 eV against a measured 8.9 (Afanas'ev and Stesmans, 2000), and MgO's barriers on GaN are 2.3 eV for holes and 0.1 for electrons, against a measured 1.2 and 2.8 (Supardan and colleagues, 2019)."], "against_photoemission": "This very pair wasn't compared. In the check's Al₂O₃ on GaN, the insulator's conduction edge over the channel's valence edge is 0.13 eV above the median of 3 series of measurements (whose values span 0.8 eV), and the barrier for holes is within 0.1 eV of the median of 2 series of measurements (whose values span 0.8 eV). Nitrogen moves the valence edge, and this design may miss by another amount.", "quench_ps": 13.8, "partly_crystallised": false, "strongest_bragg_peak_of_the_cations": 0.274, "barriers_ev": {"electrons": 1.734, "holes": 0.248}, "r2scan_gap_at_one_k_point_ev": 1.592, "largest_force_left_ev_angstrom": 0.055, "structure_from_learned_potential": {"lattice_angstrom": [[9.567, 5.524, 0.0], [-9.567, 5.524, 0.0], [0.0, 0.0, 45.694]], "sites_fractional": [["Ga", 0.0008, 0.5057, 0.6131], ["Ga", 0.1725, 0.8438, 0.6136], ["Ga", 0.9985, 0.0052, 0.6161], ["Ga", 0.1632, 0.3322, 0.6112], ["Ga", 0.33, 0.6642, 0.6143], ["Ga", 0.3481, 0.1739, 0.6172], ["Ga", 0.4968, 0.4989, 0.6097], ["Ga", 0.6586, 0.8289, 0.6135], ["Ga", 0.4992, 0.9924, 0.6158], ["Ga", 0.6695, 0.3361, 0.6134], ["Ga", 0.8352, 0.6719, 0.61], ["Ga", 0.8261, 0.168, 0.6152], ["N", 0.1676, 0.6725, 0.6001], ["N", 0.3394, 0.0044, 0.6002], ["N", 0.1708, 0.1663, 0.6017], ["N", 0.328, 0.4996, 0.5984], ["N", 0.4948, 0.8271, 0.5989], ["N", 0.5054, 0.3364, 0.5987], ["N", 0.6658, 0.6678, 0.5984], ["N", 0.8289, 1.0, 0.6017], ["N", 0.6626, 0.1656, 0.6004], ["N", 0.8347, 0.5034, 0.5989], ["N", 0.0039, 0.8424, 0.6008], ["N", 0.9953, 0.3345, 0.6002], ["Ga", 0.1673, 0.6677, 0.5572], ["Ga", 0.3351, 0.0012, 0.5578], ["Ga", 0.168, 0.1658, 0.558], ["Ga", 0.3324, 0.5007, 0.5562], ["Ga", 0.4991, 0.8328, 0.5569], ["Ga", 0.5004, 0.3323, 0.5566], ["Ga", 0.6663, 0.6671, 0.5561], ["Ga", 0.8328, 0.0, 0.5579], ["Ga", 0.6657, 0.1659, 0.5576], ["Ga", 0.8332, 0.4994, 0.5565], ["Ga", 0.0018, 0.8357, 0.5571], ["Ga", 0.9987, 0.3333, 0.5571], ["N", 0.0, 0.5, 0.5432], ["N", 0.1667, 0.8333, 0.5432], ["N", 0.0, 0.0, 0.5432], ["N", 0.1667, 0.3333, 0.5432], ["N", 0.3333, 0.6667, 0.5432], ["N", 0.3333, 0.1667, 0.5432], ["N", 0.5, 0.5, 0.5432], ["N", 0.6667, 0.8333, 0.5432], ["N", 0.5, 0.0, 0.5432], ["N", 0.6667, 0.3333, 0.5432], ["N", 0.8333, 0.6667, 0.5432], ["N", 0.8333, 0.1667, 0.5432], ["Ga", 0.0, 0.5, 0.5003], ["Ga", 0.1667, 0.8333, 0.5003], ["Ga", 0.0, 0.0, 0.5003], ["Ga", 0.1667, 0.3333, 0.5003], ["Ga", 0.3333, 0.6667, 0.5003], ["Ga", 0.3333, 0.1667, 0.5003], ["Ga", 0.5, 0.5, 0.5003], ["Ga", 0.6667, 0.8333, 0.5003], ["Ga", 0.5, 0.0, 0.5003], ["Ga", 0.6667, 0.3333, 0.5003], ["Ga", 0.8333, 0.6667, 0.5003], ["Ga", 0.8333, 0.1667, 0.5003], ["N", 0.1667, 0.6667, 0.4863], ["N", 0.3333, 1.0, 0.4863], ["N", 0.1667, 0.1667, 0.4863], ["N", 0.3333, 0.5, 0.4863], ["N", 0.5, 0.8333, 0.4863], ["N", 0.5, 0.3333, 0.4863], ["N", 0.6667, 0.6667, 0.4863], ["N", 0.8333, 1.0, 0.4863], ["N", 0.6667, 0.1667, 0.4863], ["N", 0.8333, 0.5, 0.4863], ["N", 0.0, 0.8333, 0.4863], ["N", 1.0, 0.3333, 0.4863], ["Ga", 0.1667, 0.6667, 0.4435], ["Ga", 0.3333, 1.0, 0.4435], ["Ga", 0.1667, 0.1667, 0.4435], ["Ga", 0.3333, 0.5, 0.4435], ["Ga", 0.5, 0.8333, 0.4435], ["Ga", 0.5, 0.3333, 0.4435], ["Ga", 0.6667, 0.6667, 0.4435], ["Ga", 0.8333, 1.0, 0.4435], ["Ga", 0.6667, 0.1667, 0.4435], ["Ga", 0.8333, 0.5, 0.4435], ["Ga", 0.0, 0.8333, 0.4435], ["Ga", 1.0, 0.3333, 0.4435], ["N", 0.0, 0.5, 0.4295], ["N", 0.1667, 0.8333, 0.4295], ["N", 0.0, 0.0, 0.4295], ["N", 0.1667, 0.3333, 0.4295], ["N", 0.3333, 0.6667, 0.4295], ["N", 0.3333, 0.1667, 0.4295], ["N", 0.5, 0.5, 0.4295], ["N", 0.6667, 0.8333, 0.4295], ["N", 0.5, 0.0, 0.4295], ["N", 0.6667, 0.3333, 0.4295], ["N", 0.8333, 0.6667, 0.4295], ["N", 0.8333, 0.1667, 0.4295], ["Ga", 0.0, 0.5, 0.3867], ["Ga", 0.1667, 0.8333, 0.3867], ["Ga", 0.0, 0.0, 0.3867], ["Ga", 0.1667, 0.3333, 0.3867], ["Ga", 0.3333, 0.6667, 0.3867], ["Ga", 0.3333, 0.1667, 0.3867], ["Ga", 0.5, 0.5, 0.3867], ["Ga", 0.6667, 0.8333, 0.3867], ["Ga", 0.5, 0.0, 0.3867], ["Ga", 0.6667, 0.3333, 0.3867], ["Ga", 0.8333, 0.6667, 0.3867], ["Ga", 0.8333, 0.1667, 0.3867], ["N", 0.1667, 0.6667, 0.3727], ["N", 0.3333, 1.0, 0.3727], ["N", 0.1667, 0.1667, 0.3727], ["N", 0.3333, 0.5, 0.3727], ["N", 0.5, 0.8333, 0.3727], ["N", 0.5, 0.3333, 0.3727], ["N", 0.6667, 0.6667, 0.3727], ["N", 0.8333, 1.0, 0.3727], ["N", 0.6667, 0.1667, 0.3727], ["N", 0.8333, 0.5, 0.3727], ["N", 0.0, 0.8333, 0.3727], ["N", 1.0, 0.3333, 0.3727], ["H", 0.3333, 1.0, 0.3503], ["H", 0.1667, 0.1667, 0.3503], ["H", 0.3333, 0.5, 0.3503], ["H", 0.5, 0.8333, 0.3503], ["H", 0.6667, 0.6667, 0.3503], ["H", 0.6667, 0.1667, 0.3503], ["H", 0.8333, 0.5, 0.3503], ["H", 0.0, 0.8333, 0.3503], ["H", 1.0, 0.3333, 0.3503], ["Ga", 0.0089, 0.5124, 0.9972], ["Ga", 0.1762, 0.8442, 0.0013], ["Ga", 0.0087, 0.0054, 0.0004], ["Ga", 0.1714, 0.3374, 0.0014], ["Ga", 0.3409, 0.6757, 0.0005], ["Ga", 0.3431, 0.176, 0.0022], ["Ga", 0.5035, 0.5088, 0.998], ["Ga", 0.6795, 0.8396, 0.0007], ["Ga", 0.5047, 0.0025, 0.0031], ["Ga", 0.6693, 0.3345, 0.0017], ["Ga", 0.8328, 0.6692, 0.9982], ["Ga", 0.8452, 0.1718, 0.0027], ["N", 0.1726, 0.6727, 0.0137], ["N", 0.3422, 0.0087, 0.0158], ["N", 0.1734, 0.1723, 0.015], ["N", 0.3366, 0.5062, 0.0135], ["N", 0.5095, 0.8376, 0.0145], ["N", 0.5077, 0.3448, 0.0144], ["N", 0.6693, 0.6686, 0.0144], ["N", 0.8442, 0.0066, 0.0152], ["N", 0.6748, 0.1685, 0.0149], ["N", 0.8396, 0.5031, 0.0126], ["N", 0.0025, 0.8358, 0.0137], ["N", 0.0071, 0.3453, 0.0131], ["Ga", 0.1671, 0.6668, 0.0567], ["Ga", 0.334, 0.0009, 0.0579], ["Ga", 0.1671, 0.1669, 0.0573], ["Ga", 0.3347, 0.5011, 0.0566], ["Ga", 0.5015, 0.8333, 0.0572], ["Ga", 0.5012, 0.3356, 0.057], ["Ga", 0.667, 0.6662, 0.0566], ["Ga", 0.8346, 0.0002, 0.0575], ["Ga", 0.6677, 0.1669, 0.0576], ["Ga", 0.8351, 0.5013, 0.0561], ["Ga", 0.9995, 0.8332, 0.0565], ["Ga", 0.0014, 0.3362, 0.0567], ["N", 0.0, 0.5, 0.0708], ["N", 0.1667, 0.8333, 0.0708], ["N", 0.0, 0.0, 0.0708], ["N", 0.1667, 0.3333, 0.0708], ["N", 0.3333, 0.6667, 0.0708], ["N", 0.3333, 0.1667, 0.0708], ["N", 0.5, 0.5, 0.0708], ["N", 0.6667, 0.8333, 0.0708], ["N", 0.5, 0.0, 0.0708], ["N", 0.6667, 0.3333, 0.0708], ["N", 0.8333, 0.6667, 0.0708], ["N", 0.8333, 0.1667, 0.0708], ["Ga", 0.0, 0.5, 0.1137], ["Ga", 0.1667, 0.8333, 0.1137], ["Ga", 0.0, 0.0, 0.1137], ["Ga", 0.1667, 0.3333, 0.1137], ["Ga", 0.3333, 0.6667, 0.1137], ["Ga", 0.3333, 0.1667, 0.1137], ["Ga", 0.5, 0.5, 0.1137], ["Ga", 0.6667, 0.8333, 0.1137], ["Ga", 0.5, 0.0, 0.1137], ["Ga", 0.6667, 0.3333, 0.1137], ["Ga", 0.8333, 0.6667, 0.1137], ["Ga", 0.8333, 0.1667, 0.1137], ["N", 0.1667, 0.6667, 0.1277], ["N", 0.3333, 1.0, 0.1277], ["N", 0.1667, 0.1667, 0.1277], ["N", 0.3333, 0.5, 0.1277], ["N", 0.5, 0.8333, 0.1277], ["N", 0.5, 0.3333, 0.1277], ["N", 0.6667, 0.6667, 0.1277], ["N", 0.8333, 1.0, 0.1277], ["N", 0.6667, 0.1667, 0.1277], ["N", 0.8333, 0.5, 0.1277], ["N", 0.0, 0.8333, 0.1277], ["N", 1.0, 0.3333, 0.1277], ["Ga", 0.1667, 0.6667, 0.1705], ["Ga", 0.3333, 1.0, 0.1705], ["Ga", 0.1667, 0.1667, 0.1705], ["Ga", 0.3333, 0.5, 0.1705], ["Ga", 0.5, 0.8333, 0.1705], ["Ga", 0.5, 0.3333, 0.1705], ["Ga", 0.6667, 0.6667, 0.1705], ["Ga", 0.8333, 1.0, 0.1705], ["Ga", 0.6667, 0.1667, 0.1705], ["Ga", 0.8333, 0.5, 0.1705], ["Ga", 0.0, 0.8333, 0.1705], ["Ga", 1.0, 0.3333, 0.1705], ["N", 0.0, 0.5, 0.1845], ["N", 0.1667, 0.8333, 0.1845], ["N", 0.0, 0.0, 0.1845], ["N", 0.1667, 0.3333, 0.1845], ["N", 0.3333, 0.6667, 0.1845], ["N", 0.3333, 0.1667, 0.1845], ["N", 0.5, 0.5, 0.1845], ["N", 0.6667, 0.8333, 0.1845], ["N", 0.5, 0.0, 0.1845], ["N", 0.6667, 0.3333, 0.1845], ["N", 0.8333, 0.6667, 0.1845], ["N", 0.8333, 0.1667, 0.1845], ["Ga", 0.0, 0.5, 0.2274], ["Ga", 0.1667, 0.8333, 0.2274], ["Ga", 0.0, 0.0, 0.2274], ["Ga", 0.1667, 0.3333, 0.2274], ["Ga", 0.3333, 0.6667, 0.2274], ["Ga", 0.3333, 0.1667, 0.2274], ["Ga", 0.5, 0.5, 0.2274], ["Ga", 0.6667, 0.8333, 0.2274], ["Ga", 0.5, 0.0, 0.2274], ["Ga", 0.6667, 0.3333, 0.2274], ["Ga", 0.8333, 0.6667, 0.2274], ["Ga", 0.8333, 0.1667, 0.2274], ["N", 0.1667, 0.6667, 0.2414], ["N", 0.3333, 1.0, 0.2414], ["N", 0.1667, 0.1667, 0.2414], ["N", 0.3333, 0.5, 0.2414], ["N", 0.5, 0.8333, 0.2414], ["N", 0.5, 0.3333, 0.2414], ["N", 0.6667, 0.6667, 0.2414], ["N", 0.8333, 1.0, 0.2414], ["N", 0.6667, 0.1667, 0.2414], ["N", 0.8333, 0.5, 0.2414], ["N", 0.0, 0.8333, 0.2414], ["N", 1.0, 0.3333, 0.2414], ["H", 0.3333, 1.0, 0.2637], ["H", 0.1667, 0.1667, 0.2637], ["H", 0.3333, 0.5, 0.2637], ["H", 0.5, 0.8333, 0.2637], ["H", 0.6667, 0.6667, 0.2637], ["H", 0.6667, 0.1667, 0.2637], ["H", 0.8333, 0.5, 0.2637], ["H", 0.0, 0.8333, 0.2637], ["H", 1.0, 0.3333, 0.2637], ["O", 0.344, 0.0698, 0.916], ["O", 0.1978, 0.8577, 0.6553], ["O", 0.0236, 0.302, 0.911], ["O", 0.7215, 0.8478, 0.962], ["Al", 0.1642, 0.0293, 0.7735], ["Al", 0.3129, 0.3708, 0.938], ["Al", 0.2206, 0.2334, 0.8282], ["Al", 0.6965, 0.6825, 0.6709], ["O", 0.7066, 0.6496, 0.9068], ["N", 0.9965, 0.1734, 0.7088], ["N", 0.4634, 0.7397, 0.7144], ["Al", 0.6045, 0.6989, 0.8787], ["Al", 0.1705, 0.689, 0.6677], ["O", 0.6426, 0.5183, 0.6873], ["O", 0.5815, 0.9123, 0.8096], ["Hf", 0.1464, 0.6547, 0.7936], ["Al", 0.7375, 0.7675, 0.7361], ["Al", 0.7227, 0.0775, 0.8318], ["O", 0.4648, 0.7303, 0.8605], ["N", 0.5855, 0.799, 0.9107], ["O", 0.5111, 0.003, 0.9609], ["N", 0.3997, 0.3664, 0.8109], ["N", 0.8825, 0.5737, 0.7613], ["N", 0.1913, 0.863, 0.9604], ["O", 0.7582, 0.8085, 0.8583], ["Al", 0.4855, 0.793, 0.6717], ["O", 0.6123, 0.7607, 0.6528], ["N", 0.2509, 0.9792, 0.8603], ["N", 0.1236, 0.8469, 0.7865], ["O", 0.1464, 0.3359, 0.6529], ["Al", 0.5815, 0.3974, 0.8796], ["O", 0.2221, 0.2075, 0.9175], ["O", 0.3142, 0.4369, 0.7541], ["N", 0.9743, 0.4947, 0.8135], ["O", 0.8471, 0.1753, 0.8645], ["O", 0.4541, 0.4686, 0.6489], ["Hf", 0.483, 0.1241, 0.7374], ["N", 0.533, 0.9659, 0.6552], ["N", 0.403, 0.1846, 0.6566], ["Hf", 0.1355, 0.8016, 0.8844], ["N", 0.3123, 0.6448, 0.6573], ["Hf", 0.9025, 0.5198, 0.851], ["Al", 0.2245, 0.9501, 0.82], ["O", 0.8825, 0.5706, 0.7037], ["N", 0.355, 0.4053, 0.7001], ["O", 0.7318, 0.2219, 0.8142], ["O", 0.5691, 0.2844, 0.7062], ["Al", 0.4436, 0.0881, 0.8507], ["O", 0.1576, 0.3232, 0.9605], ["O", 0.2951, 0.5851, 0.8064], ["N", 0.83, 0.6591, 0.9568], ["O", 0.037, 0.5596, 0.9539], ["O", 0.8351, 0.1886, 0.6565], ["Al", 0.4808, 0.3579, 0.6771], ["O", 0.4398, 0.2373, 0.8673], ["Hf", 0.9768, 0.9776, 0.7016], ["O", 0.5596, 0.3754, 0.9183], ["Al", 0.3035, 0.7487, 0.732], ["O", 0.1646, 0.7052, 0.7055], ["N", 0.1662, 0.606, 0.7538], ["N", 0.3309, 0.1626, 0.7564], ["O", 0.9828, 0.7347, 0.8504], ["O", 0.6432, 0.2781, 0.9629], ["Al", 0.7127, 0.855, 0.7978], ["O", 0.7652, 0.809, 0.6988], ["Hf", 0.2221, 0.236, 0.7278], ["O", 0.5303, 0.517, 0.8657], ["Al", 0.8369, 0.7422, 0.8361], ["Al", 0.1912, 0.0261, 0.9412], ["Al", 0.2884, 0.4369, 0.7914], ["O", 0.005, 0.5566, 0.6532], ["Al", 0.9905, 0.1971, 0.6684], ["O", 0.849, 0.1667, 0.9607], ["O", 0.9191, 0.8389, 0.7414], ["O", 0.6887, 0.8677, 0.7582], ["Al", 0.0072, 0.1726, 0.941], ["Hf", 0.7077, 0.4683, 0.7313], ["N", 0.6204, 0.3089, 0.7659], ["Al", 0.3103, 0.4726, 0.6664], ["Al", 0.3488, 0.8636, 0.9446], ["N", 0.4894, 0.5186, 0.956], ["O", 0.7254, 0.3635, 0.8725], ["O", 0.5704, 0.6794, 0.811], ["O", 0.7134, 0.3536, 0.6539], ["Hf", 0.8189, 0.8435, 0.9267], ["O", 0.0641, 0.1058, 0.7615], ["O", 0.3494, 0.1833, 0.9619], ["N", 0.0384, 0.852, 0.9152], ["Al", 0.4359, 0.5528, 0.7271], ["Al", 0.9899, 0.1734, 0.882], ["O", 0.6413, 0.1675, 0.9163], ["O", 0.7325, 0.553, 0.8323], ["Al", 0.2689, 0.1343, 0.8853], ["Al", 0.8361, 0.5259, 0.6671], ["Al", 0.7071, 0.1943, 0.8809], ["O", 0.3191, 0.8146, 0.8176], ["N", 0.5698, 0.0345, 0.863], ["Al", 0.9785, 0.1542, 0.7883], ["O", 0.3093, 0.5171, 0.9184], ["Al", 0.4389, 0.7307, 0.8231], ["Al", 0.2889, 0.0234, 0.6772], ["O", 0.8927, 0.2199, 0.7675], ["O", 0.1461, 0.1893, 0.864], ["Al", 0.4921, 0.8642, 0.886], ["N", 0.0541, 0.5788, 0.8852], ["Hf", 0.8253, 0.3584, 0.7818], ["N", 0.435, 0.919, 0.7553], ["N", 0.1809, 0.0612, 0.703], ["Al", 0.4643, 0.6634, 0.9367], ["O", 0.8832, 0.3775, 0.731], ["O", 0.6108, 0.5893, 0.7408], ["O", 0.9198, 0.0461, 0.9108], ["O", 0.4112, 0.0128, 0.7003], ["Al", 0.0082, 0.5687, 0.7304], ["Al", 0.6561, 0.5403, 0.9381], ["Al", 0.455, 0.2504, 0.7887], ["O", 0.1637, 0.0717, 0.8119], ["Al", 0.0137, 0.7195, 0.9452], ["Al", 0.5558, 0.5231, 0.8265], ["O", 0.3634, 0.7162, 0.9595], ["Al", 0.4945, 0.2069, 0.9358], ["O", 0.8423, 0.7944, 0.799], ["O", 0.3278, 0.8171, 0.9064], ["Hf", 0.6234, 0.146, 0.6772], ["Al", 0.5815, 0.9137, 0.7353], ["Al", 0.4521, 0.9528, 0.7947], ["N", 0.6791, 0.0907, 0.7177], ["Hf", 0.1181, 0.5056, 0.9182], ["Al", 0.9403, 0.7526, 0.7728], ["O", 0.8277, 0.6713, 0.6507], ["O", 0.9801, 0.0318, 0.6572], ["O", 0.8413, 0.0319, 0.8117], ["O", 0.0348, 0.0334, 0.9594], ["N", 0.421, 0.0887, 0.8102], ["Al", 0.8657, 0.2088, 0.7286], ["O", 0.1272, 0.2936, 0.8064], ["Al", 0.6853, 0.1463, 0.9509]]}, "structure_after_r2scan": {"lattice_angstrom": [[9.567, 5.524, 0.0], [-9.567, 5.524, 0.0], [0.0, 0.0, 45.694]], "sites_fractional": [["Ga", 0.9972, 0.502, 0.6131], ["Ga", 0.1689, 0.8393, 0.6138], ["Ga", 0.9941, 0.0008, 0.6165], ["Ga", 0.1592, 0.328, 0.6116], ["Ga", 0.326, 0.6596, 0.6145], ["Ga", 0.3435, 0.169, 0.6174], ["Ga", 0.4926, 0.4945, 0.6103], ["Ga", 0.6547, 0.8248, 0.614], ["Ga", 0.4956, 0.9878, 0.616], ["Ga", 0.6656, 0.3316, 0.6135], ["Ga", 0.831, 0.6675, 0.6105], ["Ga", 0.8228, 0.1645, 0.6153], ["N", 0.1641, 0.6688, 0.6], ["N", 0.3356, 0.0001, 0.6002], ["N", 0.1661, 0.1623, 0.6016], ["N", 0.3243, 0.4954, 0.5984], ["N", 0.4916, 0.8228, 0.5989], ["N", 0.5019, 0.3326, 0.5988], ["N", 0.6621, 0.6638, 0.5986], ["N", 0.8253, 0.9962, 0.6017], ["N", 0.6594, 0.1618, 0.6003], ["N", 0.8313, 0.4997, 0.5989], ["N", 0.9999, 0.8382, 0.601], ["N", 0.9921, 0.3313, 0.6001], ["Ga", 0.1671, 0.6675, 0.5574], ["Ga", 0.3347, 0.0008, 0.5579], ["Ga", 0.1675, 0.1653, 0.5582], ["Ga", 0.3319, 0.5003, 0.5564], ["Ga", 0.4988, 0.8323, 0.5571], ["Ga", 0.5001, 0.3321, 0.5569], ["Ga", 0.6658, 0.6668, 0.5564], ["Ga", 0.8322, 0.9995, 0.5581], ["Ga", 0.6653, 0.1655, 0.5577], ["Ga", 0.8328, 0.4992, 0.5566], ["Ga", 0.0013, 0.8354, 0.5575], ["Ga", 0.9984, 0.333, 0.5572], ["N", 0.0, 0.5, 0.5432], ["N", 0.1667, 0.8333, 0.5432], ["N", 0.0, 0.0, 0.5432], ["N", 0.1667, 0.3333, 0.5432], ["N", 0.3333, 0.6667, 0.5432], ["N", 0.3333, 0.1667, 0.5432], ["N", 0.5, 0.5, 0.5432], ["N", 0.6667, 0.8333, 0.5432], ["N", 0.5, 0.0, 0.5432], ["N", 0.6667, 0.3333, 0.5432], ["N", 0.8333, 0.6667, 0.5432], ["N", 0.8333, 0.1667, 0.5432], ["Ga", 0.0, 0.5, 0.5003], ["Ga", 0.1667, 0.8333, 0.5003], ["Ga", 0.0, 0.0, 0.5003], ["Ga", 0.1667, 0.3333, 0.5003], ["Ga", 0.3333, 0.6667, 0.5003], ["Ga", 0.3333, 0.1667, 0.5003], ["Ga", 0.5, 0.5, 0.5003], ["Ga", 0.6667, 0.8333, 0.5003], ["Ga", 0.5, 0.0, 0.5003], ["Ga", 0.6667, 0.3333, 0.5003], ["Ga", 0.8333, 0.6667, 0.5003], ["Ga", 0.8333, 0.1667, 0.5003], ["N", 0.1667, 0.6667, 0.4863], ["N", 0.3333, 1.0, 0.4863], ["N", 0.1667, 0.1667, 0.4863], ["N", 0.3333, 0.5, 0.4863], ["N", 0.5, 0.8333, 0.4863], ["N", 0.5, 0.3333, 0.4863], ["N", 0.6667, 0.6667, 0.4863], ["N", 0.8333, 1.0, 0.4863], ["N", 0.6667, 0.1667, 0.4863], ["N", 0.8333, 0.5, 0.4863], ["N", 0.0, 0.8333, 0.4863], ["N", 1.0, 0.3333, 0.4863], ["Ga", 0.1667, 0.6667, 0.4435], ["Ga", 0.3333, 1.0, 0.4435], ["Ga", 0.1667, 0.1667, 0.4435], ["Ga", 0.3333, 0.5, 0.4435], ["Ga", 0.5, 0.8333, 0.4435], ["Ga", 0.5, 0.3333, 0.4435], ["Ga", 0.6667, 0.6667, 0.4435], ["Ga", 0.8333, 1.0, 0.4435], ["Ga", 0.6667, 0.1667, 0.4435], ["Ga", 0.8333, 0.5, 0.4435], ["Ga", 0.0, 0.8333, 0.4435], ["Ga", 1.0, 0.3333, 0.4435], ["N", 0.0, 0.5, 0.4295], ["N", 0.1667, 0.8333, 0.4295], ["N", 0.0, 0.0, 0.4295], ["N", 0.1667, 0.3333, 0.4295], ["N", 0.3333, 0.6667, 0.4295], ["N", 0.3333, 0.1667, 0.4295], ["N", 0.5, 0.5, 0.4295], ["N", 0.6667, 0.8333, 0.4295], ["N", 0.5, 0.0, 0.4295], ["N", 0.6667, 0.3333, 0.4295], ["N", 0.8333, 0.6667, 0.4295], ["N", 0.8333, 0.1667, 0.4295], ["Ga", 0.0, 0.5, 0.3867], ["Ga", 0.1667, 0.8333, 0.3867], ["Ga", 0.0, 0.0, 0.3867], ["Ga", 0.1667, 0.3333, 0.3867], ["Ga", 0.3333, 0.6667, 0.3867], ["Ga", 0.3333, 0.1667, 0.3867], ["Ga", 0.5, 0.5, 0.3867], ["Ga", 0.6667, 0.8333, 0.3867], ["Ga", 0.5, 0.0, 0.3867], ["Ga", 0.6667, 0.3333, 0.3867], ["Ga", 0.8333, 0.6667, 0.3867], ["Ga", 0.8333, 0.1667, 0.3867], ["N", 0.1667, 0.6667, 0.3727], ["N", 0.3333, 1.0, 0.3727], ["N", 0.1667, 0.1667, 0.3727], ["N", 0.3333, 0.5, 0.3727], ["N", 0.5, 0.8333, 0.3727], ["N", 0.5, 0.3333, 0.3727], ["N", 0.6667, 0.6667, 0.3727], ["N", 0.8333, 1.0, 0.3727], ["N", 0.6667, 0.1667, 0.3727], ["N", 0.8333, 0.5, 0.3727], ["N", 0.0, 0.8333, 0.3727], ["N", 1.0, 0.3333, 0.3727], ["H", 0.3333, 1.0, 0.3503], ["H", 0.1667, 0.1667, 0.3503], ["H", 0.3333, 0.5, 0.3503], ["H", 0.5, 0.8333, 0.3503], ["H", 0.6667, 0.6667, 0.3503], ["H", 0.6667, 0.1667, 0.3503], ["H", 0.8333, 0.5, 0.3503], ["H", 0.0, 0.8333, 0.3503], ["H", 1.0, 0.3333, 0.3503], ["Ga", 0.0063, 0.509, 0.997], ["Ga", 0.1727, 0.8403, 0.0009], ["Ga", 0.0058, 0.0019, 0.0003], ["Ga", 0.1684, 0.3338, 0.001], ["Ga", 0.3379, 0.6723, 0.0001], ["Ga", 0.3403, 0.1733, 0.0018], ["Ga", 0.5006, 0.5055, 0.9978], ["Ga", 0.6774, 0.8369, 0.0003], ["Ga", 0.5011, 0.9989, 0.0027], ["Ga", 0.6669, 0.3311, 0.0014], ["Ga", 0.8288, 0.665, 0.9979], ["Ga", 0.8424, 0.1686, 0.0024], ["N", 0.1704, 0.6699, 0.0138], ["N", 0.3394, 0.0059, 0.0156], ["N", 0.171, 0.1694, 0.015], ["N", 0.3337, 0.5032, 0.0134], ["N", 0.5071, 0.8347, 0.0143], ["N", 0.5056, 0.3416, 0.0143], ["N", 0.6666, 0.6659, 0.0143], ["N", 0.8421, 0.0041, 0.0152], ["N", 0.6719, 0.1648, 0.0147], ["N", 0.837, 0.4996, 0.0127], ["N", 0.9995, 0.8323, 0.0137], ["N", 0.0045, 0.3418, 0.0131], ["Ga", 0.1668, 0.6665, 0.0565], ["Ga", 0.3336, 0.0007, 0.0576], ["Ga", 0.1668, 0.1666, 0.0572], ["Ga", 0.3341, 0.5007, 0.0564], ["Ga", 0.5012, 0.833, 0.057], ["Ga", 0.5008, 0.3353, 0.0568], ["Ga", 0.6667, 0.6659, 0.0565], ["Ga", 0.8344, 0.9999, 0.0573], ["Ga", 0.6673, 0.1664, 0.0574], ["Ga", 0.8347, 0.5008, 0.0559], ["Ga", 0.999, 0.8328, 0.0563], ["Ga", 0.001, 0.3358, 0.0566], ["N", 0.0, 0.5, 0.0708], ["N", 0.1667, 0.8333, 0.0708], ["N", 0.0, 0.0, 0.0708], ["N", 0.1667, 0.3333, 0.0708], ["N", 0.3333, 0.6667, 0.0708], ["N", 0.3333, 0.1667, 0.0708], ["N", 0.5, 0.5, 0.0708], ["N", 0.6667, 0.8333, 0.0708], ["N", 0.5, 0.0, 0.0708], ["N", 0.6667, 0.3333, 0.0708], ["N", 0.8333, 0.6667, 0.0708], ["N", 0.8333, 0.1667, 0.0708], ["Ga", 0.0, 0.5, 0.1137], ["Ga", 0.1667, 0.8333, 0.1137], ["Ga", 0.0, 0.0, 0.1137], ["Ga", 0.1667, 0.3333, 0.1137], ["Ga", 0.3333, 0.6667, 0.1137], ["Ga", 0.3333, 0.1667, 0.1137], ["Ga", 0.5, 0.5, 0.1137], ["Ga", 0.6667, 0.8333, 0.1137], ["Ga", 0.5, 0.0, 0.1137], ["Ga", 0.6667, 0.3333, 0.1137], ["Ga", 0.8333, 0.6667, 0.1137], ["Ga", 0.8333, 0.1667, 0.1137], ["N", 0.1667, 0.6667, 0.1277], ["N", 0.3333, 1.0, 0.1277], ["N", 0.1667, 0.1667, 0.1277], ["N", 0.3333, 0.5, 0.1277], ["N", 0.5, 0.8333, 0.1277], ["N", 0.5, 0.3333, 0.1277], ["N", 0.6667, 0.6667, 0.1277], ["N", 0.8333, 1.0, 0.1277], ["N", 0.6667, 0.1667, 0.1277], ["N", 0.8333, 0.5, 0.1277], ["N", 0.0, 0.8333, 0.1277], ["N", 1.0, 0.3333, 0.1277], ["Ga", 0.1667, 0.6667, 0.1705], ["Ga", 0.3333, 1.0, 0.1705], ["Ga", 0.1667, 0.1667, 0.1705], ["Ga", 0.3333, 0.5, 0.1705], ["Ga", 0.5, 0.8333, 0.1705], ["Ga", 0.5, 0.3333, 0.1705], ["Ga", 0.6667, 0.6667, 0.1705], ["Ga", 0.8333, 1.0, 0.1705], ["Ga", 0.6667, 0.1667, 0.1705], ["Ga", 0.8333, 0.5, 0.1705], ["Ga", 0.0, 0.8333, 0.1705], ["Ga", 1.0, 0.3333, 0.1705], ["N", 0.0, 0.5, 0.1845], ["N", 0.1667, 0.8333, 0.1845], ["N", 0.0, 0.0, 0.1845], ["N", 0.1667, 0.3333, 0.1845], ["N", 0.3333, 0.6667, 0.1845], ["N", 0.3333, 0.1667, 0.1845], ["N", 0.5, 0.5, 0.1845], ["N", 0.6667, 0.8333, 0.1845], ["N", 0.5, 0.0, 0.1845], ["N", 0.6667, 0.3333, 0.1845], ["N", 0.8333, 0.6667, 0.1845], ["N", 0.8333, 0.1667, 0.1845], ["Ga", 0.0, 0.5, 0.2274], ["Ga", 0.1667, 0.8333, 0.2274], ["Ga", 0.0, 0.0, 0.2274], ["Ga", 0.1667, 0.3333, 0.2274], ["Ga", 0.3333, 0.6667, 0.2274], ["Ga", 0.3333, 0.1667, 0.2274], ["Ga", 0.5, 0.5, 0.2274], ["Ga", 0.6667, 0.8333, 0.2274], ["Ga", 0.5, 0.0, 0.2274], ["Ga", 0.6667, 0.3333, 0.2274], ["Ga", 0.8333, 0.6667, 0.2274], ["Ga", 0.8333, 0.1667, 0.2274], ["N", 0.1667, 0.6667, 0.2414], ["N", 0.3333, 1.0, 0.2414], ["N", 0.1667, 0.1667, 0.2414], ["N", 0.3333, 0.5, 0.2414], ["N", 0.5, 0.8333, 0.2414], ["N", 0.5, 0.3333, 0.2414], ["N", 0.6667, 0.6667, 0.2414], ["N", 0.8333, 1.0, 0.2414], ["N", 0.6667, 0.1667, 0.2414], ["N", 0.8333, 0.5, 0.2414], ["N", 0.0, 0.8333, 0.2414], ["N", 1.0, 0.3333, 0.2414], ["H", 0.3333, 1.0, 0.2637], ["H", 0.1667, 0.1667, 0.2637], ["H", 0.3333, 0.5, 0.2637], ["H", 0.5, 0.8333, 0.2637], ["H", 0.6667, 0.6667, 0.2637], ["H", 0.6667, 0.1667, 0.2637], ["H", 0.8333, 0.5, 0.2637], ["H", 0.0, 0.8333, 0.2637], ["H", 1.0, 0.3333, 0.2637], ["O", 0.3376, 0.0604, 0.9164], ["O", 0.1913, 0.8494, 0.6553], ["O", 0.0168, 0.2926, 0.9107], ["O", 0.7214, 0.8454, 0.9621], ["Al", 0.1517, 0.0143, 0.7735], ["Al", 0.3071, 0.3578, 0.9382], ["Al", 0.2093, 0.2195, 0.8281], ["Al", 0.6871, 0.672, 0.6715], ["O", 0.6987, 0.6382, 0.9065], ["N", 0.9886, 0.1651, 0.7091], ["N", 0.4528, 0.7269, 0.7144], ["Al", 0.5948, 0.6857, 0.8786], ["Al", 0.1629, 0.6807, 0.6682], ["O", 0.6324, 0.5077, 0.6876], ["O", 0.5708, 0.8981, 0.8096], ["Hf", 0.1373, 0.6415, 0.7941], ["Al", 0.7284, 0.7556, 0.7365], ["Al", 0.7117, 0.063, 0.8317], ["O", 0.4552, 0.7176, 0.8606], ["N", 0.5782, 0.7873, 0.9105], ["O", 0.5042, 0.9972, 0.9606], ["N", 0.388, 0.3527, 0.8107], ["N", 0.8696, 0.5589, 0.7615], ["N", 0.1847, 0.856, 0.96], ["O", 0.7472, 0.7944, 0.8579], ["Al", 0.4775, 0.7842, 0.672], ["O", 0.6038, 0.7504, 0.6527], ["N", 0.2406, 0.9671, 0.8604], ["N", 0.1129, 0.8328, 0.7865], ["O", 0.1381, 0.3273, 0.653], ["Al", 0.572, 0.385, 0.8792], ["O", 0.2114, 0.1939, 0.9175], ["O", 0.3043, 0.4245, 0.7544], ["N", 0.9638, 0.4816, 0.8138], ["O", 0.8376, 0.1628, 0.8644], ["O", 0.4436, 0.458, 0.649], ["Hf", 0.4712, 0.1107, 0.7378], ["N", 0.5275, 0.9569, 0.655], ["N", 0.3943, 0.1754, 0.6567], ["Hf", 0.1235, 0.7894, 0.8841], ["N", 0.3042, 0.6362, 0.6572], ["Hf", 0.8918, 0.5055, 0.8511], ["Al", 0.2131, 0.9367, 0.8202], ["O", 0.8732, 0.5586, 0.7039], ["N", 0.345, 0.3942, 0.7003], ["O", 0.7216, 0.2079, 0.8142], ["O", 0.559, 0.2723, 0.7062], ["Al", 0.434, 0.0751, 0.8507], ["O", 0.1517, 0.3149, 0.9604], ["O", 0.284, 0.5711, 0.8068], ["N", 0.8225, 0.6498, 0.9565], ["O", 0.0308, 0.552, 0.9542], ["O", 0.8296, 0.1825, 0.6563], ["Al", 0.4717, 0.3472, 0.6776], ["O", 0.4303, 0.2243, 0.8674], ["Hf", 0.9663, 0.968, 0.7028], ["O", 0.5506, 0.3654, 0.918], ["Al", 0.2927, 0.7345, 0.7326], ["O", 0.1554, 0.693, 0.7059], ["N", 0.1543, 0.5913, 0.7542], ["N", 0.3189, 0.1483, 0.7564], ["O", 0.9717, 0.7205, 0.8506], ["O", 0.6379, 0.272, 0.9628], ["Al", 0.7013, 0.8406, 0.7979], ["O", 0.755, 0.7989, 0.6992], ["Hf", 0.2114, 0.2256, 0.7283], ["O", 0.5196, 0.5042, 0.8655], ["Al", 0.8254, 0.7269, 0.8361], ["Al", 0.184, 0.0194, 0.9409], ["Al", 0.2778, 0.4236, 0.7917], ["O", 0.9983, 0.5501, 0.653], ["Al", 0.9827, 0.1878, 0.6689], ["O", 0.8435, 0.1608, 0.9605], ["O", 0.9094, 0.824, 0.7415], ["O", 0.6794, 0.856, 0.7582], ["Al", 0.0018, 0.1639, 0.9407], ["Hf", 0.6965, 0.4557, 0.7316], ["N", 0.609, 0.2956, 0.7657], ["Al", 0.3017, 0.4634, 0.6669], ["Al", 0.3418, 0.8566, 0.944], ["N", 0.4834, 0.5105, 0.9559], ["O", 0.7144, 0.3495, 0.8723], ["O", 0.5583, 0.6651, 0.8107], ["O", 0.7059, 0.3459, 0.6538], ["Hf", 0.8102, 0.8329, 0.9262], ["O", 0.0508, 0.0901, 0.7612], ["O", 0.3447, 0.182, 0.9615], ["N", 0.0294, 0.8427, 0.9151], ["Al", 0.4262, 0.5411, 0.7276], ["Al", 0.9812, 0.1627, 0.8819], ["O", 0.6339, 0.1596, 0.9162], ["O", 0.7204, 0.5378, 0.8322], ["Al", 0.2595, 0.1216, 0.8852], ["Al", 0.829, 0.5168, 0.6675], ["Al", 0.6975, 0.1812, 0.8808], ["O", 0.3096, 0.8018, 0.8178], ["N", 0.5606, 0.0211, 0.8628], ["Al", 0.9667, 0.1396, 0.7883], ["O", 0.3022, 0.504, 0.9183], ["Al", 0.428, 0.7175, 0.8233], ["Al", 0.2798, 0.0147, 0.6776], ["O", 0.8806, 0.2053, 0.7676], ["O", 0.1362, 0.1767, 0.864], ["Al", 0.4834, 0.8518, 0.8859], ["N", 0.0447, 0.5661, 0.8856], ["Hf", 0.8138, 0.3444, 0.782], ["N", 0.425, 0.9058, 0.7553], ["N", 0.1693, 0.05, 0.7029], ["Al", 0.4544, 0.6515, 0.9362], ["O", 0.8723, 0.3648, 0.7308], ["O", 0.6005, 0.5778, 0.7409], ["O", 0.9124, 0.036, 0.9107], ["O", 0.403, 0.0036, 0.7001], ["Al", 0.9967, 0.5561, 0.7311], ["Al", 0.6488, 0.5299, 0.9378], ["Al", 0.4432, 0.2366, 0.789], ["O", 0.1525, 0.0582, 0.8117], ["Al", 0.0065, 0.7112, 0.9451], ["Al", 0.5438, 0.5095, 0.8264], ["O", 0.3567, 0.7084, 0.9591], ["Al", 0.488, 0.1985, 0.9357], ["O", 0.8297, 0.7788, 0.7989], ["O", 0.3188, 0.8053, 0.9062], ["Hf", 0.6143, 0.1354, 0.6777], ["Al", 0.5719, 0.9014, 0.7355], ["Al", 0.4417, 0.9397, 0.795], ["N", 0.6694, 0.0772, 0.7174], ["Hf", 0.1117, 0.4961, 0.9183], ["Al", 0.9292, 0.7376, 0.7731], ["O", 0.8174, 0.6604, 0.6509], ["O", 0.9702, 0.0222, 0.6574], ["O", 0.8302, 0.0176, 0.8116], ["O", 0.0311, 0.0275, 0.9595], ["N", 0.4094, 0.0748, 0.8103], ["Al", 0.8552, 0.1972, 0.7289], ["O", 0.116, 0.2794, 0.806], ["Al", 0.6796, 0.1401, 0.9507]]}, "definitions": "The barrier for holes is the channel's valence edge less the insulator's, and that for electrons is the insulator's conduction edge less the channel's. By our own rule, the glass's valence edge passes over one filled level for every 20 anions, which in oxides usually puts it 0.2 to 0.7 eV under the highest, and with nitrogen can put it further. Its conduction edge passes over up to as many empty levels that are spread over fewer than ten atoms.", "run_times": ["r²SCAN and HSE06 on the channel's crystal (4 atoms): 11 s on 16 vCPUs (Intel Xeon).", "melt, quench and vibrations of the glass with PET-MAD, 6 runs (122 atoms): 2,250 to 2,827 s each on 4 vCPUs (AMD EPYC).", "r²SCAN relaxation of the glass in the DFT code, 6 runs (122 atoms): 107 to 563 s each on 16 vCPUs (AMD EPYC, Intel Xeon).", "levels of the glass in the DFT code, once with HSE06 and twice with dielectric-dependent PBE0, 6 runs (122 atoms): 237 to 898 s each on 16 vCPUs (AMD EPYC, Intel Xeon).", "melt and quench of the insulator on the channel with PET-MAD, 10 runs (305 atoms): 1,563 to 2,465 s each on 16 vCPUs (AMD EPYC).", "r²SCAN relaxation of the stack in the DFT code, 10 runs (395 atoms): 376 to 1,058 s each on 16 vCPUs (AMD EPYC, Intel Xeon)."]}